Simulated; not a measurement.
{"material": "amorphous SiO₂/largely crystalline HfO₂ with an oxide layer of Pm", "family": "dipole layers between amorphous silica and largely crystalline hafnia", "design": {"dopant": "Pm", "codopant": null, "share": 50}, "added_cations_1e14_per_cm2": {"Pm": 7.26}, "method": "Learned potentials made this structure. NEP89 quenched the two films, and PET-MAD relaxed them, and then, with every mass set to 25 u, melted the middle of the stack at 5000 K, held it at 3200 K for 4.5 ps, cooled it to 1400 K in 9 ps and then to 100 K, and relaxed it. r²SCAN in our DFT code at 500 eV (PAW, Γ point, dipole correction) then relaxed it for up to 12 steps, towards 0.12 eV/Å. Atoms tagged 0 stayed where the potentials put them, and those tagged 2 moved as one body. The undoped stacks' and crystalline oxides' values were calculated beforehand in our DFT code, with the same PAW files. A threshold shift is the vacuum step of a blank, which is the same stack with a layer of HfO₂, less this stack's. The learned potential is poor for open 4f shells, so it melted La in place of Pm, and only the DFT relaxation tells the two apart. There Pm is trivalent, with its 4f electrons held in the core, so their levels are left out of the gap.", "check_against_measurements": "This method missed its check: for six elements, differences between mean shifts were 0.32 V off, where 0.25 was allowed and predicting no change gives 0.44. That supports a large change's direction, and not its size. The other quantities are unchecked. No measured shift was compared for Pm.", "limits": "There is no silicon channel, gate metal or fixed charge, and the layer was put at the interface by hand. The potentials have no explicit long-range electrostatics. PET-MAD's energies favour large dipoles more than r²SCAN's do, so it probably exaggerates differences between layers. The slab's free faces can set its gap. The melt's height is fixed by an assumed volume for each oxide, which the added thickness mostly repeats.", "note": "This is one small glass. Its step scatters from glass to glass by 0.6 to 1.2 V, depending on the layer, so only the mean of many is a prediction. A state's shares are as our DFT code divides it among the atoms, and another division would give other shares.", "caution": "Some of these results are doubtful; see the notes after them.", "zero_of_the_shifts": "The blank only adds HfO₂ to HfO₂, which should shift nothing, yet its vacuum step lies 0.26 ± 0.05 V from that of the stack with no layer, for an unknown cause. So the zero of these shifts is unsure by about that much, and those from the blank were mostly more negative than the measured ones.", "threshold_shift_of_all_cells_V": {"mean": -0.532, "standard_error": 0.08, "cells": 127, "mean_from_the_stack_with_no_layer": -0.267}, "r2SCAN": {"vacuum_step_hafnia_less_silica_eV": -2.419, "slab_gap_eV": 2.861, "highest_filled_state_shares": {"O": 0.95, "Si": 0.02, "Hf": 0.0, "Pm": 0.02}, "lowest_empty_state_shares": {"O": 0.4, "Si": 0.01, "Hf": 0.59, "Pm": 0.01}, "threshold_shift_V": 0.793, "largest_force_left_eV_per_angstrom": 0.065, "dopants": {"Pm": {"effective_coordination_number": 5.43, "oxygen_bond_angstrom": 2.368, "share_of_its_oxygens_on_Si": 0.62, "share_of_its_oxygens_on_Hf": 0.52}}, "Si_O_Si_bridges": 37, "oxygens_on_one_Si": 22, "O_O_bonds": 0}, "structure_from_the_learned_potentials": {"cell_angstrom": [10.5, 10.5, 30.0], "elements": "O Si O O O O O O O O O O O Si Si Si O O Si Si O O O O Si Si O Si Si O Si O Si O O O O Si O Si Si O O O Si O O O O O Si O O O O O O O Si O Si O Si O O Si Si Si Si O O O O Hf O O O Hf O O O Hf O O Hf O O Hf Hf O O Hf O O O O Hf O O O O Hf Hf O Hf O Hf Hf O Hf O O O Hf O O Hf O O Hf O O O Hf Hf O Hf O O O O Hf Hf O O Hf O O O O O Hf O O Pm O Pm Pm O Pm O Pm Pm O Pm O O Pm O O O O O O", "tags": "10011000111011110011001000001110011011000111110101101001111000011100110012112122211122112221111112212122222121121222112122112111221221122111222111111111111111111111", "positions_angstrom": [[6.122, 5.495, 16.213], [8.002, 7.991, 6.348], [7.133, 3.147, 7.718], [7.943, 6.565, 9.833], [10.498, 2.785, 10.824], [8.863, 3.274, 5.811], [6.727, 7.056, 5.961], [1.797, 2.548, 8.798], [10.431, 0.392, 16.93], [9.769, 2.891, 15.946], [5.251, 4.74, 13.138], [3.029, 1.208, 6.884], [0.008, 9.97, 12.401], [7.519, 4.889, 16.797], [1.02, 0.314, 13.466], [9.265, 6.877, 15.248], [7.755, 9.486, 5.686], [6.931, 1.698, 5.462], [6.059, 4.277, 11.807], [2.825, 8.123, 11.611], [6.109, 5.636, 8.094], [7.339, 0.576, 7.822], [7.32, 2.053, 10.04], [2.779, 5.827, 8.699], [5.842, 5.8, 6.507], [6.678, 1.872, 8.589], [9.803, 2.257, 8.266], [6.895, 0.259, 6.263], [4.923, 9.339, 9.86], [8.745, 5.46, 15.916], [0.394, 2.675, 14.822], [10.271, 7.116, 8.479], [10.006, 3.238, 6.948], [1.445, 8.571, 10.888], [7.045, 4.696, 20.707], [5.298, 10.439, 6.266], [5.822, 5.333, 10.612], [6.432, 1.4, 11.23], [10.113, 4.796, 7.394], [2.876, 5.554, 7.099], [8.895, 7.682, 9.137], [5.459, 2.711, 11.574], [7.218, 1.078, 12.578], [5.855, 0.05, 10.485], [2.171, 6.085, 20.829], [2.337, 0.973, 12.837], [8.03, 8.326, 7.932], [0.865, 5.682, 10.604], [1.516, 6.285, 6.514], [6.002, 9.114, 13.528], [0.209, 9.586, 10.788], [4.183, 9.732, 8.431], [2.97, 8.144, 13.226], [0.881, 2.665, 6.299], [4.234, 6.1, 6.376], [9.367, 8.767, 10.289], [10.054, 7.861, 16.345], [3.898, 9.215, 11.083], [2.436, 5.488, 10.3], [3.01, 3.944, 6.906], [10.464, 6.344, 7.055], [6.355, 4.455, 5.691], [4.367, 0.51, 7.469], [3.265, 6.686, 11.083], [0.45, 0.379, 9.849], [6.329, 6.393, 9.514], [2.219, 2.569, 7.218], [7.271, 3.165, 6.106], [0.384, 2.009, 9.498], [5.679, 7.894, 9.64], [9.401, 7.14, 6.049], [5.075, 1.674, 8.371], [3.449, 5.724, 15.141], [9.031, 10.013, 24.11], [3.63, 6.858, 20.868], [7.235, 10.038, 20.674], [5.531, 8.55, 22.717], [6.903, 3.343, 19.273], [2.031, 0.773, 22.53], [2.032, 3.298, 22.719], [7.281, 0.807, 24.486], [5.597, 6.131, 20.355], [3.076, 6.943, 17.754], [9.018, 7.764, 18.854], [7.28, 7.431, 23.007], [3.779, 6.058, 24.478], [3.636, 1.955, 20.905], [8.736, 1.516, 16.981], [2.031, 10.015, 24.112], [3.782, 8.865, 24.538], [9.029, 0.767, 22.528], [8.982, 0.857, 20.333], [5.61, 7.428, 18.772], [0.206, 10.008, 19.901], [3.813, 0.113, 16.657], [7.24, 7.308, 20.824], [4.024, 8.837, 17.802], [3.781, 0.807, 24.482], [2.031, 8.548, 22.72], [3.253, 3.811, 17.326], [5.532, 6.024, 22.525], [1.982, 0.755, 16.814], [3.781, 2.182, 23.011], [9.031, 3.293, 22.722], [5.531, 4.767, 24.107], [7.278, 3.617, 24.537], [3.779, 7.434, 23.009], [10.303, 9.125, 18.025], [7.28, 8.865, 24.534], [5.331, 0.549, 20.298], [1.849, 9.273, 17.679], [0.282, 3.614, 24.537], [5.031, 4.682, 19.04], [5.532, 10.016, 24.11], [9.032, 8.544, 22.719], [0.278, 6.055, 24.487], [4.142, 5.509, 16.977], [2.308, 4.675, 20.095], [9.034, 6.017, 22.526], [1.894, 0.566, 20.416], [2.025, 6.022, 22.528], [3.782, 3.617, 24.537], [7.216, 2.018, 20.861], [7.222, 8.712, 19.215], [0.28, 7.428, 23.012], [4.773, 2.022, 14.288], [3.463, 3.237, 19.175], [0.765, 6.882, 20.686], [0.282, 8.864, 24.538], [7.28, 6.058, 24.478], [0.728, 3.836, 13.766], [2.03, 4.766, 24.11], [7.28, 2.18, 23.012], [5.292, 2.124, 19.002], [3.575, 9.956, 20.072], [0.281, 2.179, 23.011], [5.531, 3.299, 22.716], [8.52, 10.28, 18.404], [7.593, 4.145, 12.304], [0.232, 1.864, 20.925], [5.534, 0.773, 22.53], [9.031, 4.765, 24.111], [0.279, 0.805, 24.482], [7.793, 5.125, 18.359], [5.516, 6.975, 14.198], [5.685, 9.924, 18.586], [9.966, 4.66, 11.925], [1.854, 7.478, 15.247], [2.96, 4.157, 11.044], [8.148, 9.778, 13.771], [10.344, 1.348, 13.978], [3.131, 3.385, 13.156], [9.154, 5.834, 20.134], [4.471, 8.228, 15.93], [6.778, 2.759, 14.347], [2.147, 1.635, 18.682], [8.714, 2.351, 18.892], [4.169, 10.309, 14.236], [7.27, 3.247, 16.827], [1.824, 2.221, 15.457], [7.663, 0.788, 15.485], [10.404, 6.613, 14.138], [1.546, 9.971, 14.79], [7.933, 7.581, 14.659]]}, "structure_after_r2SCAN": {"cell_angstrom": [10.5, 10.5, 30.0], "elements": "O Si O O O O O O O O O O O Si Si Si O O Si Si O O O O Si Si O Si Si O Si O Si O O O O Si O Si Si O O O Si O O O O O Si O O O O O O O Si O Si O Si O O Si Si Si Si O O O O Hf O O O Hf O O O Hf O O Hf O O Hf Hf O O Hf O O O O Hf O O O O Hf Hf O Hf O Hf Hf O Hf O O O Hf O O Hf O O Hf O O O Hf Hf O Hf O O O O Hf Hf O O Hf O O O O O Hf O O Pm O Pm Pm O Pm O Pm Pm O Pm O O Pm O O O O O O", "tags": "10011000111011110011001000001110011011000111110101101001111000011100110012112122211122112221111112212122222121121222112122112111221221122111222111111111111111111111", "positions_angstrom": [[5.48, 5.61, 15.991], [8.002, 7.991, 6.348], [7.133, 3.147, 7.718], [7.938, 6.548, 9.837], [10.448, 2.853, 10.796], [8.863, 3.274, 5.811], [6.727, 7.056, 5.961], [1.797, 2.548, 8.798], [9.702, 0.3, 16.659], [9.152, 2.868, 15.633], [4.997, 4.687, 13.098], [3.029, 1.208, 6.884], [-0.288, 9.868, 12.308], [6.852, 4.892, 16.496], [0.599, 0.3, 13.338], [8.699, 6.779, 14.91], [7.755, 9.486, 5.686], [6.931, 1.698, 5.462], [5.869, 4.291, 11.78], [2.65, 8.151, 11.506], [6.109, 5.636, 8.094], [7.339, 0.576, 7.822], [7.284, 2.035, 10.052], [2.779, 5.827, 8.699], [5.842, 5.8, 6.507], [6.678, 1.872, 8.589], [9.803, 2.257, 8.266], [6.895, 0.259, 6.263], [4.865, 9.318, 9.858], [8.138, 5.451, 15.704], [-0.126, 2.665, 14.592], [10.271, 7.116, 8.479], [10.006, 3.238, 6.948], [1.302, 8.594, 10.748], [6.225, 4.618, 20.403], [5.298, 10.439, 6.266], [5.738, 5.386, 10.613], [6.308, 1.399, 11.174], [10.113, 4.796, 7.394], [2.876, 5.554, 7.099], [8.895, 7.682, 9.137], [5.339, 2.705, 11.504], [7.036, 1.056, 12.543], [5.784, 0.027, 10.468], [1.306, 5.942, 20.493], [1.947, 0.958, 12.784], [8.03, 8.326, 7.932], [0.8, 5.679, 10.638], [1.516, 6.285, 6.514], [5.479, 9.163, 13.512], [0.068, 9.616, 10.719], [4.183, 9.732, 8.431], [2.634, 8.201, 13.131], [0.881, 2.665, 6.299], [4.234, 6.1, 6.376], [9.241, 8.823, 10.218], [9.421, 7.864, 15.963], [3.77, 9.213, 11.026], [2.363, 5.478, 10.292], [3.01, 3.944, 6.906], [10.464, 6.344, 7.055], [6.355, 4.455, 5.691], [4.367, 0.51, 7.469], [3.168, 6.702, 11.085], [0.386, 0.432, 9.86], [6.312, 6.402, 9.508], [2.219, 2.569, 7.218], [7.271, 3.165, 6.106], [0.37, 2.05, 9.5], [5.664, 7.897, 9.665], [9.401, 7.14, 6.049], [5.075, 1.674, 8.371], [2.867, 5.653, 14.758], [8.159, 9.872, 23.775], [2.75, 6.743, 20.531], [6.434, 9.919, 20.383], [4.659, 8.409, 22.382], [6.097, 3.273, 18.97], [1.159, 0.632, 22.195], [1.16, 3.157, 22.384], [6.41, 0.666, 24.151], [4.748, 6.034, 20.034], [2.211, 6.852, 17.276], [8.195, 7.679, 18.49], [6.408, 7.29, 22.672], [2.907, 5.916, 24.143], [2.809, 1.861, 20.58], [8.104, 1.532, 16.704], [1.16, 9.874, 23.776], [2.91, 8.724, 24.203], [8.157, 0.626, 22.192], [8.16, 0.736, 20.002], [4.748, 7.351, 18.483], [-0.616, 9.892, 19.626], [3.117, 0.037, 16.486], [6.401, 7.215, 20.49], [3.236, 8.747, 17.55], [2.909, 0.666, 24.147], [1.159, 8.407, 22.384], [2.501, 3.818, 16.991], [4.66, 5.883, 22.19], [1.26, 0.615, 16.532], [2.909, 2.041, 22.676], [8.159, 3.152, 22.387], [4.659, 4.626, 23.772], [6.406, 3.476, 24.202], [2.908, 7.293, 22.673], [9.538, 9.033, 17.717], [6.408, 8.724, 24.198], [4.525, 0.488, 19.974], [1.097, 9.195, 17.517], [-0.59, 3.473, 24.202], [4.257, 4.61, 18.71], [4.66, 9.875, 23.775], [8.161, 8.403, 22.384], [-0.594, 5.914, 24.152], [3.444, 5.482, 16.641], [1.511, 4.54, 19.774], [8.162, 5.876, 22.191], [1.081, 0.465, 20.073], [1.153, 5.881, 22.193], [2.91, 3.476, 24.201], [6.341, 1.901, 20.533], [6.411, 8.65, 18.89], [-0.591, 7.287, 22.677], [4.272, 1.969, 14.087], [2.657, 3.145, 18.794], [-0.118, 6.699, 20.336], [-0.59, 8.723, 24.203], [6.408, 5.917, 24.143], [0.34, 3.806, 13.568], [1.159, 4.625, 23.775], [6.408, 2.039, 22.677], [4.481, 2.058, 18.663], [2.777, 9.866, 19.777], [-0.59, 2.038, 22.676], [4.659, 3.158, 22.381], [7.749, 10.202, 18.118], [7.391, 4.119, 12.318], [-0.61, 1.744, 20.605], [4.662, 0.632, 22.194], [8.159, 4.624, 23.775], [-0.593, 0.664, 24.147], [7.072, 5.014, 18.087], [4.92, 6.985, 14.001], [4.903, 9.861, 18.302], [9.709, 4.681, 11.776], [1.302, 7.43, 14.938], [2.924, 4.153, 11.006], [7.579, 9.708, 13.716], [9.886, 1.316, 13.765], [2.753, 3.367, 13.066], [8.232, 5.863, 19.832], [3.797, 8.153, 15.708], [6.3, 2.666, 14.102], [1.334, 1.579, 18.378], [7.9, 2.277, 18.617], [3.644, 10.299, 14.181], [6.6, 3.256, 16.422], [1.239, 2.181, 15.327], [7.031, 0.713, 15.311], [9.908, 6.456, 13.889], [1.048, 9.912, 14.669], [7.387, 7.433, 14.229]]}, "notes_on_the_results": {"known_limit": "Where our DFT code holds a lanthanide's 4f shell in the core, it uses pslibrary's PAW files with an added f projector. That projector was set by agreement with VASP, so a repeat in VASP isn't wholly independent. "}, "run_times": ["melt and quench of 2 cells with the learned potential PET-MAD, 64 runs (164 atoms): 2,072 to 5,028 s each on 4 vCPUs (AMD EPYC, Intel Xeon).", "r²SCAN relaxation in our DFT code, 128 runs (164 atoms): 156 to 1,005 s each on 16 vCPUs (AMD EPYC, Intel Xeon).", "HSE06 single point in our DFT code, 4 runs (164 atoms): 430 to 716 s each on 16 vCPUs (AMD EPYC, Intel Xeon)."]}